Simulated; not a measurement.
{"material": "amorphous Ge₃₉Te₃₃Se₂₈", "nominal_atomic_percent": {"Ge": 39.0, "Se": 28.0, "Te": 33.0}, "how_its_cells_were_made": "A learned potential (a NEP) cooled 6 melts of about 100 atoms (starting temperature 1200 K) at 0.7 K/ps, under 0.3 GPa, and another, PET-MAD, annealed them. VASP, in r²SCAN+rVV10 without spin, then relaxed each glass's atoms and volume at 0 K. The melts were cooled under a load, which was chosen to bring six trial glasses near their measured densities. So fast a quench leaves more disorder than a real glass has, and the composition may really crystallise or unmix.", "cells": 6, "density": {"method": "The volume that VASP's r²SCAN+rVV10 gave after the learned potential's quench.", "known_error": "It was about 4% under the measured density in 32 chalcogenide glasses and films.", "g_per_cm3": 5.03}, "thermal_conductivity": {"method": "Calculated by the harmonic theory of Allen and Feldman, in r²SCAN+rVV10 without spin, by our plane-wave PAW DFT code. That relaxed each cell's atoms again at its volume, to 0.003 eV/Å, and found its force constants by perturbation theory, at 300 eV and Γ. They were interpolated to 4×4×4 wavevectors, with the long-ranged forces of the Born charges. Those forces are left out in cells 2, 4 and 5, where the filled and empty levels at that k-point, which may be a defect's, lie within 0.5 eV, and the levels there are smeared by 0.05 eV. A mode's diffusivity sums its couplings to the others by the heat flux, and we gave that sum's delta function a Gaussian's standard deviation of 0.35 meV, which is four spacings of the lower half of the modes. The modes have Bose–Einstein statistics, and the structure is frozen at every temperature. Anharmonicity, the long free paths of sound waves, any electrons' heat and a film's interfaces are left out.", "known_error": "It usually reads low, and it failed its check on changes. For about 35 chalcogenide glasses and films at room temperature, it gave a median of about 0.75 of the measured value, and 0.6 to 1.15 for eight in ten. Most bulk selenides read about 0.7, as did Ge₂Sb₂Te₅, the best-measured film, while one laboratory's films and two Te-rich glasses mostly read high. It followed the changes among bulk Ge–Ga–Se glasses, but among like tellurides it did worse than assuming none. Other temperatures are unchecked, and many such glasses soften or crystallise below 600 K.", "numerical_tests": "In tests on about ten chalcogenide cells, another k-point moved the value at 300 K by up to 4%, and the recommended 500 eV by about 1% at most. Leaving out the Born charges' forces lowered it by 2 to 6%. VASP's force constants, with our own sum, gave 7% more in one cell. Twice the atoms moved GeSe₂'s by −1 ± 3%.", "at_300_k_w_per_m_k": 0.144, "its_standard_error_over_the_cells": 0.003, "by_cell_at_300_k_w_per_m_k": {"1": 0.144, "2": 0.146, "3": 0.138, "4": 0.144, "5": 0.136, "6": 0.157}, "thermal_diffusivity_at_300_k_mm2_per_s": 0.111, "by_temperature_w_per_m_k": {"100 K": 0.133, "150 K": 0.139, "200 K": 0.142, "250 K": 0.143, "300 K": 0.144, "400 K": 0.145, "500 K": 0.145, "600 K": 0.145}}, "minimum_thermal_conductivity": {"method": "Cahill and Pohl's formula, for comparison, with the speeds of sound from Voigt's averages of VASP's r²SCAN+rVV10 elastic constants. For those a learned potential proposed how the ions follow a strain.", "known_error": "It reads high. For about 35 chalcogenides, the value at 300 K was a median 1.3 times the measured one, and 1.1 to 2.1 for eight in ten. Such cells' Young's moduli average about 14% under the measured ones, so the speeds are probably a little low.", "longitudinal_and_transverse_speeds_km_per_s": [2.42, 1.34], "at_300_k_w_per_m_k": 0.29, "at_high_temperature_w_per_m_k": 0.29}, "thermodynamics": {"method": "Our harmonic sums over the same r²SCAN+rVV10 modes of our DFT code, at constant volume.", "known_error": "They weren't checked against measurements. They leave out anharmonicity, expansion, the glass transition and the configurational entropy.", "heat_capacity_j_per_g_k": {"100 K": 0.199, "150 K": 0.231, "200 K": 0.246, "250 K": 0.254, "300 K": 0.258, "400 K": 0.263, "500 K": 0.265, "600 K": 0.267}, "vibrational_entropy_at_300_k_j_per_k_and_mole_of_atoms": 43.2, "zero_point_energy_mev_per_atom": 23.9}, "vibrations": {"method": "Our sums over the same harmonic r²SCAN+rVV10 modes and Allen–Feldman diffusivities of our DFT code, with the cells pooled. A participation ratio is 1 where all atoms share a mode's energy equally.", "known_error": "They weren't checked against measurements. In four cells of various glasses, VASP's wavenumbers agreed within about 5 cm⁻¹ (root mean square). So small a cell describes the lowest band poorly, and overstates a localised mode's participation ratio.", "columns": ["per cent of the modes", "their mean diffusivity in mm²/s", "per cent of the conductivity at 300 K", "their mean participation ratio at Γ", "per cent of the infrared intensity at Γ, by the Born charges of cells 1, 3 and 6"], "by_wavenumber_per_cm": {"0 to 20": [2.1, 0.534, 10.5, 0.3, 0.4], "20 to 40": [8.9, 0.283, 23.6, 0.43, 1.7], "40 to 60": [12.8, 0.197, 23.7, 0.45, 3.9], "60 to 80": [13.2, 0.15, 18.5, 0.46, 5.0], "80 to 100": [10.4, 0.105, 10.2, 0.42, 4.7], "100 to 120": [6.8, 0.064, 4.0, 0.29, 5.1], "120 to 140": [5.3, 0.04, 1.9, 0.19, 7.9], "140 to 160": [6.6, 0.037, 2.2, 0.19, 9.0], "160 to 180": [5.7, 0.026, 1.3, 0.14, 9.5], "180 to 200": [5.1, 0.018, 0.8, 0.11, 7.1], "200 to 220": [5.3, 0.023, 1.1, 0.11, 12.5], "220 to 240": [5.9, 0.021, 1.0, 0.12, 11.2], "240 to 260": [4.6, 0.018, 0.7, 0.11, 11.0], "260 to 280": [3.8, 0.014, 0.4, 0.08, 5.2], "280 to 300": [2.8, 0.008, 0.2, 0.06, 4.8], "300 to 320": [0.7, 0.002, 0.0, 0.04, 1.0]}}, "dielectric_response": {"method": "Perturbation theory in r²SCAN+rVV10 by our DFT code, on one shifted k-point, with the ions' part from the harmonic modes at Γ. One soft mode can dominate that part in a cell, so these are medians over cells 1, 3 and 6.", "known_error": "These weren't checked against measurements, and defect levels in a quenched cell's gap can inflate them. In 99 chalcogenide cells the electronic constant was a median 6% above that of a method in VASP, and the static one 9%. In cells 1, 3 and 6, the program warned that the k-points may be too few for this response.", "electronic_dielectric_constant": 12.9, "static_dielectric_constant": 22.1, "mean_born_charges_e": {"Ge": 2.18, "Se": -1.83, "Te": -1.02}}, "run_times": ["r²SCAN+rVV10 relaxation, perturbation theory with a field and Allen–Feldman sums in our DFT code, 3 runs (100 atoms): 1,027 to 1,141 s each on 16 vCPUs (AMD EPYC).", "r²SCAN+rVV10 relaxation, perturbation theory and Allen–Feldman sums in our DFT code, 3 runs (100 atoms): 927 to 1,238 s each on 16 vCPUs (AMD EPYC)."]}